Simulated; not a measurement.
{"material": "amorphous In₀.₇La₀.₃O₁.₅ on 4H-SiC", "family": "amorphous insulators on GaN and silicon carbide", "design": {"channel": "4H-SiC", "host": "In", "guest": "La", "share": 0.3, "nitrogen": 0}, "what": "one periodic stack of amorphous In₀.₇La₀.₃O₁.₅ and 4H-SiC(0001), with two interfaces", "formula": "In28La12C120H24O72Si120", "method": "Quenched from the melt with the learned potential PET-MAD, and partly relaxed in r²SCAN with the channel's inner planes held. The barriers use this stack's line-up, HSE06 edges for the channel, and dielectric-dependent PBE0 edges for the vibrating glass. The channel is two mirrored halves, whose backs are capped with hydrogen and face each other across a gap.", "check_against_measurements": {"summary": "Barriers for holes were compared with 18 photoemission values from three groups, mostly of simple oxides on GaN. A change of insulator within one group's values was 0.63 eV off, against 1.03 eV for predicting no change, but among the metal oxides alone it was hardly better than predicting no change. Barriers for electrons failed the same check (1.6 eV off, no better than no change), and oxynitrides, the interface's own dipole and the other properties are unchecked.", "properties": {"barrier for holes": {"bar": "missed, with an error in a change of 0.63 eV, where 0.5 was allowed and predicting no change gives 1.03", "least_change_taken_as_resolved": "0.65 eV"}}, "failed": {"barrier for electrons": "an error in a change of 1.63 eV, against a bar of 0.50 and 1.60 for predicting no change"}}, "known_limit": "Against 12 measured cases on GaN and SiC, ten of this method's conduction edges were within about 0.8 eV, as often high as low. MgO's was about 3 eV too low, and that of an oxide of Al and Ti 1.5 eV too high. So a change in the barrier for electrons between insulators was no better than predicting none.", "caveats": ["By our own rule, a cell is partly crystallised if its cations' strongest Bragg peak is over half a perfect crystal's. Glassy ones have 0.15 to 0.4 of it, and some lie between.", "The hybrid's gaps of these glasses can miss those of real films by about 2 eV either way. Silica's is 9.9 eV against a measured 8.9 (Afanas'ev and Stesmans, 2000), and MgO's barriers on GaN are 2.3 eV for holes and 0.1 for electrons, against a measured 1.2 and 2.8 (Supardan and colleagues, 2019)."], "quench_ps": 13.8, "partly_crystallised": false, "strongest_bragg_peak_of_the_cations": 0.233, "barriers_ev": {"electrons": -1.318, "holes": 1.504}, "r2scan_gap_at_one_k_point_ev": 0.002, "largest_force_left_ev_angstrom": 0.068, "structure_from_learned_potential": {"lattice_angstrom": [[9.228, 5.328, 0.0], [-9.228, 5.328, 0.0], [0.0, 0.0, 45.631]], "sites_fractional": [["Si", 0.002, 0.5024, 0.603], ["Si", 0.1721, 0.8368, 0.6006], ["Si", 0.0023, 0.9982, 0.6005], ["Si", 0.1672, 0.3332, 0.6016], ["Si", 0.339, 0.6747, 0.6014], ["Si", 0.3352, 0.1704, 0.601], ["Si", 0.5012, 0.5048, 0.6011], ["Si", 0.6703, 0.8378, 0.6], ["Si", 0.5052, 0.0059, 0.6006], ["Si", 0.6656, 0.3373, 0.6013], ["Si", 0.8345, 0.6684, 0.6007], ["Si", 0.8396, 0.1672, 0.6009], ["C", 0.1687, 0.6682, 0.5874], ["C", 0.3375, 0.0046, 0.5868], ["C", 0.1684, 0.1678, 0.5867], ["C", 0.3343, 0.5035, 0.5875], ["C", 0.5042, 0.8391, 0.5864], ["C", 0.5002, 0.3373, 0.5868], ["C", 0.6681, 0.6693, 0.5867], ["C", 0.8368, 0.001, 0.5861], ["C", 0.6715, 0.1716, 0.5873], ["C", 0.8349, 0.5015, 0.5874], ["C", 0.0029, 0.8324, 0.5864], ["C", 0.0028, 0.3368, 0.5872], ["Si", 0.1665, 0.6663, 0.5461], ["Si", 0.3339, 0.0008, 0.5456], ["Si", 0.1669, 0.167, 0.5457], ["Si", 0.3331, 0.5004, 0.5461], ["Si", 0.5005, 0.8343, 0.5455], ["Si", 0.4998, 0.334, 0.5457], ["Si", 0.6668, 0.6669, 0.5455], ["Si", 0.8339, 0.0003, 0.5454], ["Si", 0.6677, 0.1677, 0.5459], ["Si", 0.8339, 0.5, 0.5461], ["Si", 0.0004, 0.8329, 0.5455], ["Si", 0.0005, 0.3343, 0.5461], ["C", 0.1667, 0.5, 0.5317], ["C", 0.3333, 0.8333, 0.5317], ["C", 0.1667, 1.0, 0.5317], ["C", 0.3333, 0.3333, 0.5317], ["C", 0.5, 0.6667, 0.5317], ["C", 0.5, 0.1667, 0.5317], ["C", 0.6667, 0.5, 0.5317], ["C", 0.8333, 0.8333, 0.5317], ["C", 0.6667, 1.0, 0.5317], ["C", 0.8333, 0.3333, 0.5317], ["C", 0.0, 0.6667, 0.5317], ["C", 0.0, 0.1667, 0.5317], ["Si", 0.1667, 0.5, 0.4902], ["Si", 0.3333, 0.8333, 0.4902], ["Si", 0.1667, 1.0, 0.4902], ["Si", 0.3333, 0.3333, 0.4902], ["Si", 0.5, 0.6667, 0.4902], ["Si", 0.5, 0.1667, 0.4902], ["Si", 0.6667, 0.5, 0.4902], ["Si", 0.8333, 0.8333, 0.4902], ["Si", 0.6667, 1.0, 0.4902], ["Si", 0.8333, 0.3333, 0.4902], ["Si", 0.0, 0.6667, 0.4902], ["Si", 0.0, 0.1667, 0.4902], ["C", 0.1667, 0.6667, 0.4764], ["C", 0.3333, 0.0, 0.4764], ["C", 0.1667, 0.1667, 0.4764], ["C", 0.3333, 0.5, 0.4764], ["C", 0.5, 0.8333, 0.4764], ["C", 0.5, 0.3333, 0.4764], ["C", 0.6667, 0.6667, 0.4764], ["C", 0.8333, 0.0, 0.4764], ["C", 0.6667, 0.1667, 0.4764], ["C", 0.8333, 0.5, 0.4764], ["C", 0.0, 0.8333, 0.4764], ["C", 0.0, 0.3333, 0.4764], ["Si", 0.1667, 0.6667, 0.435], ["Si", 0.3333, 0.0, 0.435], ["Si", 0.1667, 0.1667, 0.435], ["Si", 0.3333, 0.5, 0.435], ["Si", 0.5, 0.8333, 0.435], ["Si", 0.5, 0.3333, 0.435], ["Si", 0.6667, 0.6667, 0.435], ["Si", 0.8333, 0.0, 0.435], ["Si", 0.6667, 0.1667, 0.435], ["Si", 0.8333, 0.5, 0.435], ["Si", 0.0, 0.8333, 0.435], ["Si", 0.0, 0.3333, 0.435], ["C", 1.0, 0.5, 0.4213], ["C", 0.1667, 0.8333, 0.4213], ["C", 0.0, 0.0, 0.4213], ["C", 0.1667, 0.3333, 0.4213], ["C", 0.3333, 0.6667, 0.4213], ["C", 0.3333, 0.1667, 0.4213], ["C", 0.5, 0.5, 0.4213], ["C", 0.6667, 0.8333, 0.4213], ["C", 0.5, 1.0, 0.4213], ["C", 0.6667, 0.3333, 0.4213], ["C", 0.8333, 0.6667, 0.4213], ["C", 0.8333, 0.1667, 0.4213], ["Si", 1.0, 0.5, 0.3798], ["Si", 0.1667, 0.8333, 0.3798], ["Si", 0.0, 0.0, 0.3798], ["Si", 0.1667, 0.3333, 0.3798], ["Si", 0.3333, 0.6667, 0.3798], ["Si", 0.3333, 0.1667, 0.3798], ["Si", 0.5, 0.5, 0.3798], ["Si", 0.6667, 0.8333, 0.3798], ["Si", 0.5, 1.0, 0.3798], ["Si", 0.6667, 0.3333, 0.3798], ["Si", 0.8333, 0.6667, 0.3798], ["Si", 0.8333, 0.1667, 0.3798], ["C", 0.1667, 0.6667, 0.366], ["C", 0.3333, 0.0, 0.366], ["C", 0.1667, 0.1667, 0.366], ["C", 0.3333, 0.5, 0.366], ["C", 0.5, 0.8333, 0.366], ["C", 0.5, 0.3333, 0.366], ["C", 0.6667, 0.6667, 0.366], ["C", 0.8333, 0.0, 0.366], ["C", 0.6667, 0.1667, 0.366], ["C", 0.8333, 0.5, 0.366], ["C", 0.0, 0.8333, 0.366], ["C", 0.0, 0.3333, 0.366], ["H", 0.1667, 0.6667, 0.3426], ["H", 0.3333, 0.0, 0.3426], ["H", 0.1667, 0.1667, 0.3426], ["H", 0.3333, 0.5, 0.3426], ["H", 0.5, 0.8333, 0.3426], ["H", 0.5, 0.3333, 0.3426], ["H", 0.6667, 0.6667, 0.3426], ["H", 0.8333, 0.0, 0.3426], ["H", 0.6667, 0.1667, 0.3426], ["H", 0.8333, 0.5, 0.3426], ["H", 0.0, 0.8333, 0.3426], ["H", 0.0, 0.3333, 0.3426], ["Si", 0.9987, 0.5028, 0.9997], ["Si", 0.1653, 0.8384, 0.9986], ["Si", 0.9965, 0.0017, 0.9984], ["Si", 0.1636, 0.3388, 0.0005], ["Si", 0.3354, 0.6712, 0.9992], ["Si", 0.3252, 0.1686, 0.0001], ["Si", 0.4977, 0.5009, 1.0], ["Si", 0.6662, 0.8358, 0.9988], ["Si", 0.4995, 0.0041, 0.0003], ["Si", 0.6611, 0.3324, 0.9999], ["Si", 0.8318, 0.6669, 0.9982], ["Si", 0.8347, 0.1733, 0.0003], ["C", 0.1668, 0.6711, 0.0127], ["C", 0.3314, 0.0028, 0.0133], ["C", 0.1605, 0.1685, 0.0139], ["C", 0.3331, 0.5039, 0.014], ["C", 0.5005, 0.8368, 0.0135], ["C", 0.4958, 0.3334, 0.014], ["C", 0.6663, 0.6688, 0.0129], ["C", 0.8316, 0.0025, 0.0132], ["C", 0.6654, 0.1691, 0.0141], ["C", 0.8302, 0.5004, 0.0131], ["C", 0.9977, 0.8346, 0.0128], ["C", 0.9985, 0.3383, 0.0147], ["Si", 0.1668, 0.6675, 0.0545], ["Si", 0.3328, 0.0002, 0.0548], ["Si", 0.1652, 0.1667, 0.055], ["Si", 0.3334, 0.5008, 0.055], ["Si", 0.5002, 0.8338, 0.0548], ["Si", 0.4992, 0.3332, 0.055], ["Si", 0.6669, 0.6673, 0.0545], ["Si", 0.8331, 0.0003, 0.0546], ["Si", 0.6665, 0.1671, 0.0551], ["Si", 0.8328, 0.5001, 0.0547], ["Si", 0.9995, 0.8335, 0.0544], ["Si", 0.9997, 0.3342, 0.0554], ["C", 0.1667, 0.5, 0.0689], ["C", 0.3333, 0.8333, 0.0689], ["C", 0.1667, 1.0, 0.0689], ["C", 0.3333, 0.3333, 0.0689], ["C", 0.5, 0.6667, 0.0689], ["C", 0.5, 0.1667, 0.0689], ["C", 0.6667, 0.5, 0.0689], ["C", 0.8333, 0.8333, 0.0689], ["C", 0.6667, 1.0, 0.0689], ["C", 0.8333, 0.3333, 0.0689], ["C", 0.0, 0.6667, 0.0689], ["C", 0.0, 0.1667, 0.0689], ["Si", 0.1667, 0.5, 0.1104], ["Si", 0.3333, 0.8333, 0.1104], ["Si", 0.1667, 1.0, 0.1104], ["Si", 0.3333, 0.3333, 0.1104], ["Si", 0.5, 0.6667, 0.1104], ["Si", 0.5, 0.1667, 0.1104], ["Si", 0.6667, 0.5, 0.1104], ["Si", 0.8333, 0.8333, 0.1104], ["Si", 0.6667, 1.0, 0.1104], ["Si", 0.8333, 0.3333, 0.1104], ["Si", 0.0, 0.6667, 0.1104], ["Si", 0.0, 0.1667, 0.1104], ["C", 0.1667, 0.6667, 0.1242], ["C", 0.3333, 0.0, 0.1242], ["C", 0.1667, 0.1667, 0.1242], ["C", 0.3333, 0.5, 0.1242], ["C", 0.5, 0.8333, 0.1242], ["C", 0.5, 0.3333, 0.1242], ["C", 0.6667, 0.6667, 0.1242], ["C", 0.8333, 0.0, 0.1242], ["C", 0.6667, 0.1667, 0.1242], ["C", 0.8333, 0.5, 0.1242], ["C", 0.0, 0.8333, 0.1242], ["C", 0.0, 0.3333, 0.1242], ["Si", 0.1667, 0.6667, 0.1655], ["Si", 0.3333, 0.0, 0.1655], ["Si", 0.1667, 0.1667, 0.1655], ["Si", 0.3333, 0.5, 0.1655], ["Si", 0.5, 0.8333, 0.1655], ["Si", 0.5, 0.3333, 0.1655], ["Si", 0.6667, 0.6667, 0.1655], ["Si", 0.8333, 0.0, 0.1655], ["Si", 0.6667, 0.1667, 0.1655], ["Si", 0.8333, 0.5, 0.1655], ["Si", 0.0, 0.8333, 0.1655], ["Si", 0.0, 0.3333, 0.1655], ["C", 1.0, 0.5, 0.1792], ["C", 0.1667, 0.8333, 0.1792], ["C", 0.0, 0.0, 0.1792], ["C", 0.1667, 0.3333, 0.1792], ["C", 0.3333, 0.6667, 0.1792], ["C", 0.3333, 0.1667, 0.1792], ["C", 0.5, 0.5, 0.1792], ["C", 0.6667, 0.8333, 0.1792], ["C", 0.5, 1.0, 0.1792], ["C", 0.6667, 0.3333, 0.1792], ["C", 0.8333, 0.6667, 0.1792], ["C", 0.8333, 0.1667, 0.1792], ["Si", 1.0, 0.5, 0.2207], ["Si", 0.1667, 0.8333, 0.2207], ["Si", 0.0, 0.0, 0.2207], ["Si", 0.1667, 0.3333, 0.2207], ["Si", 0.3333, 0.6667, 0.2207], ["Si", 0.3333, 0.1667, 0.2207], ["Si", 0.5, 0.5, 0.2207], ["Si", 0.6667, 0.8333, 0.2207], ["Si", 0.5, 1.0, 0.2207], ["Si", 0.6667, 0.3333, 0.2207], ["Si", 0.8333, 0.6667, 0.2207], ["Si", 0.8333, 0.1667, 0.2207], ["C", 0.1667, 0.6667, 0.2345], ["C", 0.3333, 0.0, 0.2345], ["C", 0.1667, 0.1667, 0.2345], ["C", 0.3333, 0.5, 0.2345], ["C", 0.5, 0.8333, 0.2345], ["C", 0.5, 0.3333, 0.2345], ["C", 0.6667, 0.6667, 0.2345], ["C", 0.8333, 0.0, 0.2345], ["C", 0.6667, 0.1667, 0.2345], ["C", 0.8333, 0.5, 0.2345], ["C", 0.0, 0.8333, 0.2345], ["C", 0.0, 0.3333, 0.2345], ["H", 0.1667, 0.6667, 0.258], ["H", 0.3333, 0.0, 0.258], ["H", 0.1667, 0.1667, 0.258], ["H", 0.3333, 0.5, 0.258], ["H", 0.5, 0.8333, 0.258], ["H", 0.5, 0.3333, 0.258], ["H", 0.6667, 0.6667, 0.258], ["H", 0.8333, 0.0, 0.258], ["H", 0.6667, 0.1667, 0.258], ["H", 0.8333, 0.5, 0.258], ["H", 0.0, 0.8333, 0.258], ["H", 0.0, 0.3333, 0.258], ["La", 0.0999, 0.1994, 0.9253], ["La", 0.7613, 0.9522, 0.7991], ["O", 0.6535, 0.3382, 0.6368], ["O", 0.5108, 0.6882, 0.6901], ["In", 0.488, 0.2021, 0.8715], ["O", 0.5046, 0.5131, 0.6372], ["O", 0.2787, 0.7362, 0.7861], ["O", 0.3398, 0.6709, 0.8558], ["In", 0.8665, 0.9742, 0.8767], ["In", 0.3443, 0.0111, 0.6647], ["In", 0.1447, 0.6464, 0.8729], ["O", 0.5707, 0.1611, 0.7872], ["La", 0.5951, 0.1011, 0.7324], ["In", 0.1917, 0.2664, 0.8375], ["In", 0.0172, 0.4856, 0.7258], ["O", 0.84, 0.1856, 0.9649], ["O", 0.8519, 0.8567, 0.6921], ["O", 0.5789, 0.4608, 0.9057], ["La", 0.0343, 0.1207, 0.6745], ["O", 0.8318, 0.7901, 0.8264], ["O", 0.0217, 0.3342, 0.6951], ["O", 0.6636, 0.8358, 0.9628], ["O", 0.8225, 0.8313, 0.7587], ["O", 0.2859, 0.4575, 0.9139], ["In", 0.7321, 0.5014, 0.733], ["O", 0.9987, 0.5068, 0.9638], ["O", 0.0372, 0.0987, 0.8085], ["O", 0.5404, 0.8485, 0.7443], ["O", 0.0289, 0.9713, 0.9012], ["O", 0.5064, 0.0118, 0.9643], ["O", 0.8355, 0.6614, 0.9623], ["O", 0.5306, 0.8644, 0.8164], ["In", 0.0605, 0.9076, 0.8182], ["O", 0.1658, 0.3256, 0.6369], ["O", 0.6648, 0.7749, 0.8792], ["O", 0.7232, 0.0497, 0.6935], ["O", 0.5105, 0.0133, 0.6367], ["O", 0.4981, 0.4971, 0.9644], ["O", 0.2748, 0.053, 0.8063], ["In", 0.4507, 0.2779, 0.7979], ["O", 0.9952, 0.7465, 0.7844], ["La", 0.722, 0.5823, 0.8637], ["In", 0.7676, 0.9324, 0.7257], ["In", 0.7541, 0.6425, 0.7869], ["O", 0.7847, 0.3457, 0.7196], ["O", 0.3136, 0.3327, 0.6948], ["O", 0.0973, 0.7429, 0.8387], ["La", 0.0119, 0.7418, 0.6735], ["O", 0.8227, 0.1112, 0.7585], ["O", 0.7124, 0.3267, 0.8776], ["La", 0.8195, 0.4579, 0.9264], ["La", 0.5103, 0.6466, 0.924], ["O", 0.2285, 0.42, 0.8063], ["O", 0.3673, 0.31, 0.7592], ["In", 0.9874, 0.8246, 0.9346], ["O", 0.1941, 0.7309, 0.9141], ["O", 0.8429, 0.1153, 0.9074], ["O", 0.8893, 0.6634, 0.8996], ["In", 0.0678, 0.6069, 0.8022], ["La", 0.8053, 0.295, 0.6685], ["In", 0.4859, 0.35, 0.6666], ["In", 0.4722, 0.3148, 0.9395], ["O", 0.0125, 0.453, 0.8974], ["O", 0.0523, 0.2107, 0.8708], ["O", 0.4429, 0.0096, 0.8527], ["O", 0.6759, 0.4448, 0.8119], ["O", 0.9519, 0.6615, 0.724], ["O", 0.8301, 0.6687, 0.6363], ["In", 0.3479, 0.9278, 0.931], ["O", 0.4066, 0.3068, 0.8428], ["O", 0.9643, 0.4355, 0.7715], ["O", 0.1674, 0.8529, 0.9624], ["O", 0.1643, 0.6571, 0.698], ["O", 0.6707, 0.8388, 0.6358], ["O", 0.342, 0.1741, 0.637], ["In", 0.2981, 0.1559, 0.7226], ["O", 0.9996, 0.5028, 0.6388], ["O", 0.3552, 0.6939, 0.6365], ["O", 0.1659, 0.9874, 0.6889], ["In", 0.5378, 0.8829, 0.8646], ["O", 0.0038, 0.9861, 0.6353], ["In", 0.6847, 0.6915, 0.6654], ["O", 0.5478, 0.6277, 0.7881], ["In", 0.1689, 0.5351, 0.9366], ["O", 0.9933, 0.9979, 0.9626], ["O", 0.6574, 0.5172, 0.6914], ["O", 0.6492, 0.3274, 0.964], ["In", 0.6878, 0.0196, 0.9399], ["O", 0.2411, 0.5309, 0.7399], ["In", 0.0382, 0.8677, 0.7441], ["La", 0.0929, 0.2697, 0.7651], ["O", 0.2757, 0.9538, 0.7446], ["O", 0.3064, 0.1694, 0.9647], ["In", 0.3934, 0.9492, 0.8078], ["O", 0.3924, 0.1279, 0.9118], ["O", 0.4842, 0.192, 0.6957], ["O", 0.763, 0.0568, 0.8484], ["O", 0.1561, 0.3506, 0.9655], ["In", 0.5459, 0.8775, 0.6665], ["In", 0.8785, 0.2699, 0.8696], ["In", 0.778, 0.3241, 0.7995], ["O", 0.94, 0.4142, 0.8311], ["In", 0.3134, 0.7772, 0.7333], ["O", 0.3448, 0.6783, 0.9634], ["In", 0.3853, 0.6379, 0.8116], ["La", 0.2488, 0.5125, 0.6724], ["O", 0.4194, 0.9153, 0.6954], ["La", 0.4705, 0.5698, 0.7378], ["O", 0.5149, 0.8953, 0.9108], ["O", 0.1856, 0.8448, 0.636], ["O", 0.076, 0.0806, 0.7353], ["O", 0.8484, 0.1599, 0.6361]]}, "structure_after_r2scan": {"lattice_angstrom": [[9.228, 5.328, 0.0], [-9.228, 5.328, 0.0], [0.0, 0.0, 45.631]], "sites_fractional": [["Si", 0.0002, 0.4989, 0.6032], ["Si", 0.1714, 0.8342, 0.6006], ["Si", 0.0024, 0.9965, 0.6006], ["Si", 0.1662, 0.3298, 0.6021], ["Si", 0.3383, 0.6705, 0.6021], ["Si", 0.3348, 0.1672, 0.6012], ["Si", 0.5004, 0.5006, 0.6011], ["Si", 0.6703, 0.8343, 0.6001], ["Si", 0.5044, 0.0029, 0.6008], ["Si", 0.6654, 0.3334, 0.6007], ["Si", 0.836, 0.6663, 0.5996], ["Si", 0.8377, 0.1639, 0.6012], ["C", 0.1677, 0.6644, 0.5879], ["C", 0.3364, 0.0012, 0.5869], ["C", 0.1677, 0.1649, 0.587], ["C", 0.3328, 0.4996, 0.5879], ["C", 0.5027, 0.835, 0.587], ["C", 0.499, 0.3337, 0.5868], ["C", 0.667, 0.6657, 0.5867], ["C", 0.8355, 0.998, 0.5863], ["C", 0.6699, 0.1673, 0.5871], ["C", 0.8339, 0.4978, 0.587], ["C", 0.003, 0.8307, 0.5861], ["C", 0.001, 0.3329, 0.5875], ["Si", 0.1668, 0.666, 0.5462], ["Si", 0.3342, 0.0007, 0.5457], ["Si", 0.1673, 0.1669, 0.5458], ["Si", 0.3332, 0.5002, 0.5462], ["Si", 0.5007, 0.834, 0.5457], ["Si", 0.4999, 0.3338, 0.5457], ["Si", 0.6668, 0.6667, 0.5455], ["Si", 0.8341, 0.0002, 0.5455], ["Si", 0.6678, 0.1672, 0.5458], ["Si", 0.8342, 0.4997, 0.5458], ["Si", 0.0011, 0.8334, 0.5454], ["Si", 0.0006, 0.334, 0.5462], ["C", 0.1667, 0.5, 0.5317], ["C", 0.3333, 0.8333, 0.5317], ["C", 0.1667, 1.0, 0.5317], ["C", 0.3333, 0.3333, 0.5317], ["C", 0.5, 0.6667, 0.5317], ["C", 0.5, 0.1667, 0.5317], ["C", 0.6667, 0.5, 0.5317], ["C", 0.8333, 0.8333, 0.5317], ["C", 0.6667, 1.0, 0.5317], ["C", 0.8333, 0.3333, 0.5317], ["C", 0.0, 0.6667, 0.5317], ["C", 0.0, 0.1667, 0.5317], ["Si", 0.1667, 0.5, 0.4902], ["Si", 0.3333, 0.8333, 0.4902], ["Si", 0.1667, 1.0, 0.4902], ["Si", 0.3333, 0.3333, 0.4902], ["Si", 0.5, 0.6667, 0.4902], ["Si", 0.5, 0.1667, 0.4902], ["Si", 0.6667, 0.5, 0.4902], ["Si", 0.8333, 0.8333, 0.4902], ["Si", 0.6667, 1.0, 0.4902], ["Si", 0.8333, 0.3333, 0.4902], ["Si", 0.0, 0.6667, 0.4902], ["Si", 0.0, 0.1667, 0.4902], ["C", 0.1667, 0.6667, 0.4764], ["C", 0.3333, 0.0, 0.4764], ["C", 0.1667, 0.1667, 0.4764], ["C", 0.3333, 0.5, 0.4764], ["C", 0.5, 0.8333, 0.4764], ["C", 0.5, 0.3333, 0.4764], ["C", 0.6667, 0.6667, 0.4764], ["C", 0.8333, 0.0, 0.4764], ["C", 0.6667, 0.1667, 0.4764], ["C", 0.8333, 0.5, 0.4764], ["C", 0.0, 0.8333, 0.4764], ["C", 0.0, 0.3333, 0.4764], ["Si", 0.1667, 0.6667, 0.435], ["Si", 0.3333, 0.0, 0.435], ["Si", 0.1667, 0.1667, 0.435], ["Si", 0.3333, 0.5, 0.435], ["Si", 0.5, 0.8333, 0.435], ["Si", 0.5, 0.3333, 0.435], ["Si", 0.6667, 0.6667, 0.435], ["Si", 0.8333, 0.0, 0.435], ["Si", 0.6667, 0.1667, 0.435], ["Si", 0.8333, 0.5, 0.435], ["Si", 0.0, 0.8333, 0.435], ["Si", 0.0, 0.3333, 0.435], ["C", 1.0, 0.5, 0.4213], ["C", 0.1667, 0.8333, 0.4213], ["C", 0.0, 0.0, 0.4213], ["C", 0.1667, 0.3333, 0.4213], ["C", 0.3333, 0.6667, 0.4213], ["C", 0.3333, 0.1667, 0.4213], ["C", 0.5, 0.5, 0.4213], ["C", 0.6667, 0.8333, 0.4213], ["C", 0.5, 1.0, 0.4213], ["C", 0.6667, 0.3333, 0.4213], ["C", 0.8333, 0.6667, 0.4213], ["C", 0.8333, 0.1667, 0.4213], ["Si", 1.0, 0.5, 0.3798], ["Si", 0.1667, 0.8333, 0.3798], ["Si", 0.0, 0.0, 0.3798], ["Si", 0.1667, 0.3333, 0.3798], ["Si", 0.3333, 0.6667, 0.3798], ["Si", 0.3333, 0.1667, 0.3798], ["Si", 0.5, 0.5, 0.3798], ["Si", 0.6667, 0.8333, 0.3798], ["Si", 0.5, 1.0, 0.3798], ["Si", 0.6667, 0.3333, 0.3798], ["Si", 0.8333, 0.6667, 0.3798], ["Si", 0.8333, 0.1667, 0.3798], ["C", 0.1667, 0.6667, 0.366], ["C", 0.3333, 0.0, 0.366], ["C", 0.1667, 0.1667, 0.366], ["C", 0.3333, 0.5, 0.366], ["C", 0.5, 0.8333, 0.366], ["C", 0.5, 0.3333, 0.366], ["C", 0.6667, 0.6667, 0.366], ["C", 0.8333, 0.0, 0.366], ["C", 0.6667, 0.1667, 0.366], ["C", 0.8333, 0.5, 0.366], ["C", 0.0, 0.8333, 0.366], ["C", 0.0, 0.3333, 0.366], ["H", 0.1667, 0.6667, 0.3426], ["H", 0.3333, 0.0, 0.3426], ["H", 0.1667, 0.1667, 0.3426], ["H", 0.3333, 0.5, 0.3426], ["H", 0.5, 0.8333, 0.3426], ["H", 0.5, 0.3333, 0.3426], ["H", 0.6667, 0.6667, 0.3426], ["H", 0.8333, 0.0, 0.3426], ["H", 0.6667, 0.1667, 0.3426], ["H", 0.8333, 0.5, 0.3426], ["H", 0.0, 0.8333, 0.3426], ["H", 0.0, 0.3333, 0.3426], ["Si", 0.0003, 0.5018, 0.9996], ["Si", 0.1668, 0.8367, 0.9986], ["Si", 0.997, 0.9991, 0.9981], ["Si", 0.1631, 0.3354, 0.0004], ["Si", 0.3362, 0.669, 0.999], ["Si", 0.3259, 0.1676, 0.9999], ["Si", 0.4984, 0.499, 0.0001], ["Si", 0.6666, 0.8332, 0.9989], ["Si", 0.5005, 0.0023, 0.0001], ["Si", 0.6615, 0.3307, 0.0001], ["Si", 0.8321, 0.6646, 0.9981], ["Si", 0.8344, 0.1724, 0.0], ["C", 0.1672, 0.669, 0.0129], ["C", 0.3318, 0.0013, 0.0132], ["C", 0.16, 0.1655, 0.0139], ["C", 0.3321, 0.5005, 0.0139], ["C", 0.5001, 0.8342, 0.0136], ["C", 0.4955, 0.3312, 0.0142], ["C", 0.6662, 0.6663, 0.0131], ["C", 0.8315, 0.0007, 0.013], ["C", 0.6648, 0.1667, 0.0144], ["C", 0.8305, 0.498, 0.0131], ["C", 0.9977, 0.8319, 0.0128], ["C", 0.9981, 0.3359, 0.0147], ["Si", 0.1673, 0.6676, 0.0545], ["Si", 0.3334, 0.0004, 0.0547], ["Si", 0.1655, 0.1666, 0.0549], ["Si", 0.3335, 0.5006, 0.0549], ["Si", 0.5005, 0.8337, 0.0548], ["Si", 0.4994, 0.3331, 0.0551], ["Si", 0.6673, 0.6672, 0.0546], ["Si", 0.8336, 0.0005, 0.0545], ["Si", 0.6668, 0.167, 0.0552], ["Si", 0.8333, 0.5, 0.0546], ["Si", 0.9999, 0.8334, 0.0543], ["Si", 1.0, 0.3341, 0.0553], ["C", 0.1667, 0.5, 0.0689], ["C", 0.3333, 0.8333, 0.0689], ["C", 0.1667, 1.0, 0.0689], ["C", 0.3333, 0.3333, 0.0689], ["C", 0.5, 0.6667, 0.0689], ["C", 0.5, 0.1667, 0.0689], ["C", 0.6667, 0.5, 0.0689], ["C", 0.8333, 0.8333, 0.0689], ["C", 0.6667, 1.0, 0.0689], ["C", 0.8333, 0.3333, 0.0689], ["C", 0.0, 0.6667, 0.0689], ["C", 0.0, 0.1667, 0.0689], ["Si", 0.1667, 0.5, 0.1104], ["Si", 0.3333, 0.8333, 0.1104], ["Si", 0.1667, 1.0, 0.1104], ["Si", 0.3333, 0.3333, 0.1104], ["Si", 0.5, 0.6667, 0.1104], ["Si", 0.5, 0.1667, 0.1104], ["Si", 0.6667, 0.5, 0.1104], ["Si", 0.8333, 0.8333, 0.1104], ["Si", 0.6667, 1.0, 0.1104], ["Si", 0.8333, 0.3333, 0.1104], ["Si", 0.0, 0.6667, 0.1104], ["Si", 0.0, 0.1667, 0.1104], ["C", 0.1667, 0.6667, 0.1242], ["C", 0.3333, 0.0, 0.1242], ["C", 0.1667, 0.1667, 0.1242], ["C", 0.3333, 0.5, 0.1242], ["C", 0.5, 0.8333, 0.1242], ["C", 0.5, 0.3333, 0.1242], ["C", 0.6667, 0.6667, 0.1242], ["C", 0.8333, 0.0, 0.1242], ["C", 0.6667, 0.1667, 0.1242], ["C", 0.8333, 0.5, 0.1242], ["C", 0.0, 0.8333, 0.1242], ["C", 0.0, 0.3333, 0.1242], ["Si", 0.1667, 0.6667, 0.1655], ["Si", 0.3333, 0.0, 0.1655], ["Si", 0.1667, 0.1667, 0.1655], ["Si", 0.3333, 0.5, 0.1655], ["Si", 0.5, 0.8333, 0.1655], ["Si", 0.5, 0.3333, 0.1655], ["Si", 0.6667, 0.6667, 0.1655], ["Si", 0.8333, 0.0, 0.1655], ["Si", 0.6667, 0.1667, 0.1655], ["Si", 0.8333, 0.5, 0.1655], ["Si", 0.0, 0.8333, 0.1655], ["Si", 0.0, 0.3333, 0.1655], ["C", 1.0, 0.5, 0.1792], ["C", 0.1667, 0.8333, 0.1792], ["C", 0.0, 0.0, 0.1792], ["C", 0.1667, 0.3333, 0.1792], ["C", 0.3333, 0.6667, 0.1792], ["C", 0.3333, 0.1667, 0.1792], ["C", 0.5, 0.5, 0.1792], ["C", 0.6667, 0.8333, 0.1792], ["C", 0.5, 1.0, 0.1792], ["C", 0.6667, 0.3333, 0.1792], ["C", 0.8333, 0.6667, 0.1792], ["C", 0.8333, 0.1667, 0.1792], ["Si", 1.0, 0.5, 0.2207], ["Si", 0.1667, 0.8333, 0.2207], ["Si", 0.0, 0.0, 0.2207], ["Si", 0.1667, 0.3333, 0.2207], ["Si", 0.3333, 0.6667, 0.2207], ["Si", 0.3333, 0.1667, 0.2207], ["Si", 0.5, 0.5, 0.2207], ["Si", 0.6667, 0.8333, 0.2207], ["Si", 0.5, 1.0, 0.2207], ["Si", 0.6667, 0.3333, 0.2207], ["Si", 0.8333, 0.6667, 0.2207], ["Si", 0.8333, 0.1667, 0.2207], ["C", 0.1667, 0.6667, 0.2345], ["C", 0.3333, 0.0, 0.2345], ["C", 0.1667, 0.1667, 0.2345], ["C", 0.3333, 0.5, 0.2345], ["C", 0.5, 0.8333, 0.2345], ["C", 0.5, 0.3333, 0.2345], ["C", 0.6667, 0.6667, 0.2345], ["C", 0.8333, 0.0, 0.2345], ["C", 0.6667, 0.1667, 0.2345], ["C", 0.8333, 0.5, 0.2345], ["C", 0.0, 0.8333, 0.2345], ["C", 0.0, 0.3333, 0.2345], ["H", 0.1667, 0.6667, 0.258], ["H", 0.3333, 0.0, 0.258], ["H", 0.1667, 0.1667, 0.258], ["H", 0.3333, 0.5, 0.258], ["H", 0.5, 0.8333, 0.258], ["H", 0.5, 0.3333, 0.258], ["H", 0.6667, 0.6667, 0.258], ["H", 0.8333, 0.0, 0.258], ["H", 0.6667, 0.1667, 0.258], ["H", 0.8333, 0.5, 0.258], ["H", 0.0, 0.8333, 0.258], ["H", 0.0, 0.3333, 0.258], ["La", 0.106, 0.1868, 0.925], ["La", 0.7473, 0.9225, 0.7997], ["O", 0.6519, 0.3279, 0.6361], ["O", 0.5319, 0.6855, 0.6933], ["In", 0.4938, 0.1843, 0.8718], ["O", 0.5014, 0.5042, 0.6375], ["O", 0.2679, 0.7158, 0.7895], ["O", 0.3296, 0.654, 0.8573], ["In", 0.8663, 0.9588, 0.8772], ["In", 0.3384, 0.0009, 0.665], ["In", 0.1345, 0.6322, 0.8742], ["O", 0.5528, 0.1328, 0.7868], ["La", 0.5899, 0.085, 0.7329], ["In", 0.1958, 0.236, 0.8375], ["In", 0.0123, 0.4717, 0.7262], ["O", 0.8354, 0.1858, 0.9648], ["O", 0.8496, 0.8302, 0.6914], ["O", 0.5944, 0.4563, 0.9067], ["La", 0.9998, 0.092, 0.6762], ["O", 0.8225, 0.7653, 0.826], ["O", 0.0154, 0.3202, 0.6949], ["O", 0.6652, 0.8298, 0.963], ["O", 0.8079, 0.8148, 0.7569], ["O", 0.2968, 0.442, 0.9154], ["In", 0.7269, 0.4916, 0.7297], ["O", 0.0034, 0.5052, 0.9638], ["O", 0.0275, 0.0734, 0.8095], ["O", 0.5299, 0.8377, 0.7468], ["O", 0.0284, 0.9536, 0.9013], ["O", 0.5088, 0.0073, 0.9642], ["O", 0.8341, 0.655, 0.9623], ["O", 0.5229, 0.8403, 0.8179], ["In", 0.0513, 0.8845, 0.8182], ["O", 0.162, 0.3191, 0.6375], ["O", 0.6681, 0.7567, 0.8798], ["O", 0.7245, 0.0269, 0.6951], ["O", 0.5074, 0.0066, 0.6371], ["O", 0.4999, 0.4925, 0.9647], ["O", 0.2673, 0.0351, 0.8105], ["In", 0.4549, 0.2594, 0.7989], ["O", 0.988, 0.7322, 0.7834], ["La", 0.7346, 0.5692, 0.8636], ["In", 0.709, 0.8532, 0.7209], ["In", 0.7485, 0.6209, 0.7861], ["O", 0.7781, 0.3275, 0.7216], ["O", 0.3356, 0.3411, 0.6979], ["O", 0.0564, 0.7039, 0.8406], ["La", 0.008, 0.7239, 0.6729], ["O", 0.8129, 0.1305, 0.7723], ["O", 0.7174, 0.3098, 0.8781], ["La", 0.8207, 0.4368, 0.9269], ["La", 0.5193, 0.6393, 0.9241], ["O", 0.2352, 0.3941, 0.8066], ["O", 0.37, 0.287, 0.7601], ["In", 0.9904, 0.8098, 0.9346], ["O", 0.2007, 0.7183, 0.9147], ["O", 0.8491, 0.1036, 0.908], ["O", 0.9036, 0.6453, 0.8998], ["In", 0.053, 0.5865, 0.8031], ["La", 0.7985, 0.2899, 0.6687], ["In", 0.4879, 0.3382, 0.6663], ["In", 0.4733, 0.3102, 0.9392], ["O", 0.0179, 0.4337, 0.8983], ["O", 0.0558, 0.1905, 0.8705], ["O", 0.4376, 0.9887, 0.8535], ["O", 0.6857, 0.4207, 0.8085], ["O", 0.9502, 0.6468, 0.7244], ["O", 0.8359, 0.6661, 0.635], ["In", 0.3514, 0.9163, 0.9312], ["O", 0.4162, 0.2928, 0.8438], ["O", 0.9653, 0.4288, 0.771], ["O", 0.1707, 0.8487, 0.9625], ["O", 0.1611, 0.6405, 0.6975], ["O", 0.6706, 0.8307, 0.6362], ["O", 0.3419, 0.1679, 0.6373], ["In", 0.2919, 0.1412, 0.7228], ["O", 0.9916, 0.4953, 0.6391], ["O", 0.3539, 0.6829, 0.6377], ["O", 0.1603, 0.9771, 0.6898], ["In", 0.5346, 0.8646, 0.8652], ["O", 0.0013, 0.983, 0.6354], ["In", 0.6835, 0.6728, 0.663], ["O", 0.5411, 0.6051, 0.79], ["In", 0.1739, 0.522, 0.9367], ["O", 0.9931, 0.9905, 0.9624], ["O", 0.6895, 0.4994, 0.685], ["O", 0.6479, 0.3225, 0.9645], ["In", 0.6917, 0.0131, 0.9401], ["O", 0.2308, 0.517, 0.7407], ["In", 0.0286, 0.8554, 0.7431], ["La", 0.0716, 0.2456, 0.769], ["O", 0.2678, 0.9358, 0.7451], ["O", 0.306, 0.1693, 0.9646], ["In", 0.3891, 0.9314, 0.8082], ["O", 0.3972, 0.1192, 0.9123], ["O", 0.4809, 0.1778, 0.6959], ["O", 0.7578, 0.0353, 0.8495], ["O", 0.1501, 0.3398, 0.9653], ["In", 0.5371, 0.8625, 0.6651], ["In", 0.8841, 0.2534, 0.8689], ["In", 0.7783, 0.2838, 0.7969], ["O", 0.9386, 0.3805, 0.8295], ["In", 0.3051, 0.7623, 0.733], ["O", 0.3457, 0.673, 0.9634], ["In", 0.3742, 0.6152, 0.8138], ["La", 0.2469, 0.4941, 0.6735], ["O", 0.4159, 0.8997, 0.6952], ["La", 0.4415, 0.5253, 0.7424], ["O", 0.5198, 0.8858, 0.9112], ["O", 0.1824, 0.8382, 0.6361], ["O", 0.0734, 0.073, 0.7369], ["O", 0.8408, 0.1535, 0.6366]]}, "definitions": "The barrier for holes is the channel's valence edge less the insulator's, and that for electrons is the insulator's conduction edge less the channel's. By our own rule, the glass's valence edge passes over one filled level for every 20 anions, which in oxides usually puts it 0.2 to 0.7 eV under the highest, and with nitrogen can put it further. Its conduction edge passes over up to as many empty levels that are spread over fewer than ten atoms.", "run_times": ["r²SCAN and HSE06 on the channel's crystal (8 atoms): 8 s on 16 vCPUs (Intel Xeon).", "melt, quench and vibrations of the glass with PET-MAD, 6 runs (110 atoms): 1,729 to 2,575 s each on 4 vCPUs (AMD EPYC).", "r²SCAN relaxation of the glass in the DFT code, 6 runs (110 atoms): 214 to 796 s each on 16 vCPUs (AMD EPYC, Intel Xeon).", "levels of the glass in the DFT code, once with HSE06 and twice with dielectric-dependent PBE0, 6 runs (110 atoms): 312 to 891 s each on 16 vCPUs (AMD EPYC, Intel Xeon).", "melt and quench of the insulator on the channel with PET-MAD, 10 runs (280 atoms): 978 to 2,287 s each on 16 vCPUs (AMD EPYC).", "r²SCAN relaxation of the stack in the DFT code, 10 runs (376 atoms): 266 to 1,070 s each on 16 vCPUs (AMD EPYC, Intel Xeon)."]}